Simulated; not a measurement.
{"formula": "In4As3P", "space_group": "P-43m", "property": "band gap under pressure", "method": {"name": "r²SCAN+rVV10, from cells of slightly less and more volume with the shape and atoms relaxed, at 0 K", "program": "dft", "known_error": "In our tests of r²SCAN on nine mostly stiff crystals without moments, the gap's dE/d ln V was on average 1.0 eV from the measured one and its dE/dP 7 meV per GPa, though a soft crystal's error per GPa can be many times that."}, "caution": "The crystal's structure or ground state is in some doubt; see the notes after the results.", "structure": {"cell": {"a": 6.032}, "sites": [["In", "4e", 0.246, 0.246, 0.246], ["As", "3c", 0, 0.5, 0.5], ["P", "1a", 0, 0, 0]], "relaxed_in": "r²SCAN+rVV10", "starting_structure": "an ordered model of a disordered alloy, made by putting other elements into a structure from the Materials Project or the Crystallography Open Database and relaxing it with the learned potential PET-OMat"}, "values": {"gap_slope_with_pressure_meV_per_GPa": 88.2, "gap_slope_with_log_volume_eV": -5.53, "least_direct_gap_slope_with_log_volume_eV": -5.53, "hydrostatic_bulk_modulus_GPa": 62.7}, "ground_state": {"method": "r²SCAN+rVV10", "program": "dft", "energy_above_hull_meV_per_atom": 3, "band_gap_eV": 0.35, "magnetic_order": "none"}, "notes_on_the_results": {"notes": ["With 1% less and more volume (steps of 0.01 in ln V), and the shape and atoms relaxed, the pressure changes by +0.64 and −0.61 GPa, which is a bulk modulus of 62.7 GPa.", "The r²SCAN+rVV10 gap changes by +55 meV when squeezed and by −55 meV when stretched, so dE/d ln V is −5.53 eV and dE/dP is 88.2 meV per GPa.", "The gap stays direct, so the least direct gap has nearly the same slope.", "The remaining notes are on the crystal's structure and ground state.", "In r²SCAN+rVV10, a gap as narrow as this crystal's is often half the real one, or less."]}, "run_times": {"this_property": ["r²SCAN+rVV10 relaxation in a fixed cell, 3 runs (8 atoms, 256 k-points, 1 step): 5 to 6 s each on 16 vCPUs (AMD EPYC), summing to 16 s.", "r²SCAN+rVV10 single point with band energies, 3 runs (8 atoms, 5×5×5 k-mesh, bands at 26 k-points): 10 s each on 4 vCPUs, summing to 30 s.", "Together these used 6.3 vCPU-minutes."]}}